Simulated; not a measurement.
{"formula": "Th2Ru2Tl", "space_group": "Cmmm", "property": "electric field gradients and quadrupole couplings", "method": {"name": "r²SCAN", "program": "dft", "known_error": "In our tests on 74 crystals, 83 quadrupole couplings of various elements lay typically 10% from the measured ones, and within 25% four times in five, though small ones can be far off."}, "notes": ["The gradients are for atoms at rest. Vzz is the tensor's principal value of largest size. A coupling is the size of eQVzz/h, for the isotope's tabulated quadrupole moment Q (Stone, IAEA, INDC(NDS)-0833, 2021).", "Spin–orbit coupling is left out, which can move the gradients at and beside Th and Tl. In our tests it moved some heavy elements' by next to nothing, and Bi's in Bi₂Se₃ by over half.", "We haven't compared a gradient at Th and Tl with measurement, so the known error doesn't cover it."], "caution": "Some of these results are doubtful; see the notes after them.", "structure": {"cell": {"a": 3.964, "b": 15.739, "c": 3.837}, "sites": [["Th", "4i", 0, 0.1497, 0], ["Ru", "4j", 0, 0.3237, 0.5], ["Tl", "2c", 0.5, 0, 0.5]], "relaxed_in": "r²SCAN", "starting_structure": "a calculated one from the Alexandria database"}, "values": {"sites": {"Th": {"Vzz_1e21_V_per_m2": -16.7, "asymmetry": 0.49, "isotope": "229Th", "quadrupole_coupling_size_MHz": 1253, "highest_NQR_line_MHz": 360}, "Ru": {"Vzz_1e21_V_per_m2": -13.1, "asymmetry": 0.24, "Vzz_axis": "along b (towards a neighbouring Tl)", "isotope": "101Ru", "quadrupole_coupling_size_MHz": 146, "highest_NQR_line_MHz": 43.3}, "Tl": {"Vzz_1e21_V_per_m2": -54.4, "asymmetry": 0.13}}}, "ground_state": {"method": "r²SCAN", "program": "dft", "energy_above_hull_meV_per_atom": 0, "magnetic_order": "none"}, "notes_on_the_results": {"notes": ["By Löwdin's projections, Ru's d orbitals hold 7.47 electrons, and dxy + dx²−y² − (dxz + dyz)/2 − dz² is +0.15, with z along the axis of Vzz. These counts move charge from anions to cations, so they compare only between sites with like neighbours, and to about 0.03 electron. A positive imbalance makes Vzz more positive, but uneven p orbitals, which aren't counted, often outweigh it.", "At Th and Tl, a coarser mesh of k-points may change the gradient by up to a quarter, or by 0.04 × 10²¹ V/m² where it is small."]}, "run_times": {"this_property": ["r²SCAN single point with electric field gradients (5 atoms, 3,234 k-points): 21 s on 16 vCPUs (Intel Xeon).", "r²SCAN single point with electric field gradients (5 atoms, 1,584 k-points): 41 s on 4 vCPUs (Intel Xeon).", "r²SCAN single point (5 atoms, 800 k-points): 30 s on 4 vCPUs (Intel Xeon).", "Together these used 10 vCPU-minutes."]}}